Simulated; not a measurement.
{"formula": "ZrS", "space_group": "I4_1md", "property": "relaxed structure and formation energy", "method": {"name": "r²SCAN", "program": "dft", "known_error": "On compounds other than oxides and halides in our tests, it missed measured formation enthalpies by 0.06 eV per atom and volumes by 1.6% on average. Its competing phases and elements may have used one too. Put on one zero, their energies agreed within 0.13 meV per atom in nine of ten, but about one magnetic run in fifty ended in another state."}, "notes": ["A learned potential took the relaxation's first steps, and DFT finished it. No distortion of lower symmetry was looked for, except any that an order of spins or orbitals brings, so the crystal may be unstable against one.", "The hull is built from a list of measured and predicted phases of these elements, in the same method. Most of those were relaxed by a learned potential and then loosely by DFT, which in a few left the potential's cell as it was.", "In our tests the cohesive energies of 22 transition metals missed by 0.4 eV per atom on average, and a compound carries its elements' errors in proportion.", "The formation energy is relative to ω-Zr (lower in r²SCAN than its usual form) and orthorhombic S₈."], "caution": "Some of these results are doubtful; see the notes after them.", "values": {"formation_energy_eV_per_atom": -1.843, "energy_above_hull_meV_per_atom": 16, "cohesive_energy_eV_per_atom": 6.17, "band_gap_eV": 0.17, "gap_is_direct": false, "least_direct_gap_eV": 0.2, "density_g_per_cm3": 5.72, "volume_Å3_per_atom": 17.89, "magnetic_order": "none", "dimensions_of_bonding": 3, "is_polar": true, "nearest_neighbours_Å": {"Zr–S": 2.64}, "neighbours": {"Zr": "6 S (4 at 2.64 and 2 at 2.65 Å) and 8 Zr (4 at 3.44 and 4 at 3.47 Å) [ZrS₆ trigonal prism]", "S": "6 Zr (4 at 2.64 and 2 at 2.65 Å)"}, "lowest_mixture_of_other_formulas": [{"formula": "Zr5S6", "space_group": "P-3m1", "share_of_atoms": 0.786, "formation_energy_eV_per_atom": -1.776, "structure_is_by_analogy": true}, {"formula": "Zr2S", "space_group": "Pnnm", "share_of_atoms": 0.214, "formation_energy_eV_per_atom": -1.25, "structure_is_from": "the Materials Project"}], "energy_above_that_mixture_meV_per_atom": -180}, "measured": ["Measured on ZrS (NaCl type, Fm-3m): band gap 0 eV (a metal, no gap).", "Measured on ZrS (P4/nmm): volume 19.88 Å³/atom (diffraction)."], "structure": {"cell": {"a": 3.445, "c": 12.059}, "sites": [["Zr", "4a", 0, 0, 0], ["S", "4a", 0, 0, 0.4165]], "relaxed_in": "r²SCAN", "before_relaxation": {"source": "a calculated one from the Alexandria database", "space_group": "I4_1md", "cell": {"a": 3.455, "c": 12.076}, "sites": [["Zr", "4a", 0, 0, 0], ["S", "4a", 0, 0, 0.4166]]}}, "notes_on_the_results": {"notes": ["With a gap as narrow as this crystal's, r²SCAN can put the wrong valley lowest, as it does in Ge.", "Through its 6 S, Zr shares faces with 2 Zr, edges with 6 Zr, and corners with 12 Zr (Zr–S–Zr 135 to 136°).", "The crystal lies 16 meV per atom above another structure of this formula, one built by analogy with a form of HfS, in space group P-6m2. That structure has a formation energy of −1.859 eV per atom and 17.9 Å³ per atom, and is listed with 2 atoms in its primitive cell. On its own mesh of k-points, that structure's gap is zero in r²SCAN.", "No moments survive from a start with parallel spins.", "The band gap is indirect, from a point near k = (0.31, 0, 1) to a point near k = (0.36, 0, 1). At their nearest, the two edges' k-points lie 0.10 Å⁻¹ apart. The least direct gap lies at a point near k = (0.31, 0, 1). Here k is in the reciprocal axes of the conventional cell.", "In r²SCAN, a gap as narrow as this crystal's is often half the real one, or less."]}, "run_times": {"relaxation_and_ground_state": ["The learned potential PET-MAD, first guess at the structure, which DFT may not use (4 atoms): 9 s on 4 vCPUs (AMD EPYC).", "r²SCAN single point, 4 runs (4 atoms): from 5 s (147 k-points, light settings) to 7 s (147 k-points, spin-polarised, light settings) on 4 vCPUs (AMD EPYC), summing to 26 s.", "r²SCAN relaxation (4 atoms, 243 k-points, 5 steps): 7 s on 4 vCPUs (AMD EPYC).", "r²SCAN single point with band energies, 4 runs (4 atoms, 400 k-points): from 6 s (bands at 16 k-points) to 10 s (bands at 173 k-points) on 4 vCPUs (AMD EPYC), summing to 29 s.", "Together these used 4.7 vCPU-minutes."]}}